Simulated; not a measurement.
{"formula": "IrV3O9", "space_group": "C2/c", "property": "point defect", "of": {"defect": "interstitial O"}, "method": {"name": "HSE06 supercell at one k-point, with the atoms held where r²SCAN left them after a search in PBEsol, and corrected for its size", "program": "VASP 6.6.1, with our DFT code for the band gap and the permittivities, and pydefect 0.10.1 for the correction", "known_error": "This sort of defect wasn't checked systematically, but donors' levels deeper than 0.1 eV were 0.3 eV from measured ones on average, and anion vacancies' 0.5 eV; it binds localised holes less deeply than our study in r²SCAN, by up to 2 eV in the widest gaps."}, "notes": ["Charges from 0 to −2 were calculated, in a supercell of 78 atoms whose images lie 10.1 Å apart. There, at one mean-value k-point, away from Γ, VASP relaxed nine defect structures with PBEsol, and then, with r²SCAN, the best at each charge that the defect held. A relaxation stops, often at its first step in the second functional, once it is predicted to gain under 4 meV more in the first or 8 meV in the second, and that gain is counted. One that runs out of steps may have up to 50 meV left. The size correction (after Kumagai and Oba) uses a static permittivity of 10.7 to 13.1 by axis.", "Each charge's spin was chosen at a k-point that splits degenerate levels, and in PBEsol unless another came close there, so a higher one may be the true one. Only its likeliest places were calculated, so a lower one may have been missed. Only the nearest neighbours are listed, so longer bonds may be left out."], "caution": "Some of these results are doubtful; see the notes after them.", "values": {"host_band_gap_eV": 1.67, "stable_charges": [0, -1, -2], "further_charges_may_be_stable": true, "transition_levels": [{"charges": "0/-1", "above_valence_band_eV": null, "below_conduction_band_eV": null}, {"charges": "-1/-2", "above_valence_band_eV": 0.56, "below_conduction_band_eV": 1.11}]}, "structure": {"cell": {"a": 14.072, "b": 6.981, "c": 10.053, "beta": 126}, "sites": [["Ir", "4c", 0.25, 0.25, 0], ["V", "4e", 0, 0.4746, 0.25], ["V", "8f", 0.1221, 0.1002, 0.1814], ["O", "4a", 0, 0, 0], ["O", "8f", 0.0732, 0.327, 0.1953], ["O", "8f", 0.1026, 0.3922, 0.9095], ["O", "8f", 0.1619, 0.0392, 0.8418], ["O", "8f", 0.2314, 0.1254, 0.1613]], "relaxed_in": "r²SCAN", "starting_structure": "a calculated one from the Alexandria database"}, "ground_state": {"method": "r²SCAN", "program": "our DFT code", "energy_above_hull_meV_per_atom": 4, "magnetic_order": "none"}, "notes_on_the_results": {"notes": ["VASP then ran HSE06 on two of the defect's structures and on the perfect cell, with the atoms held. Those are the states that were stable in r²SCAN or might become so, and the hybrid hasn't tested any other charge. The valence-band top is the perfect cell's highest level, moved by r²SCAN's step from its k-point to the true top, and the gap of 1.7 eV is HSE06's by our DFT code. These values leave out spin–orbit coupling, which narrows the ground state's gap by 0.07 eV.", "As the Fermi level rises through the gap, the defect's charge goes from 0 to −1, then −2. (0/−1) isn't settled: at a charge of 0, a further hole may well be held like the one before it, but this method can't show by how much. (−1/−2) lies 0.56 eV above the valence-band top and 1.11 eV below the conduction-band bottom. It isn't known whether the defect can turn positive.", "Counting from the valence-band top, the study from r²SCAN's energies, in the same gap, has (0/−1) not settled; (−1/−2) at 0.47 eV. That study's energy at a charge of −1 isn't plain r²SCAN's, whose self-interaction tends to spread a carrier. The trapped hole's energy is taken from its orbital, as calculated in the same structure without that carrier.", "At a charge of −2, it has 2 V at 1.70 to 1.98 Å, and one V atom has moved 1.0 Å towards it. At a charge of −1, with one unpaired electron and 40% of the atoms' spin on one Ir, it has 2 V at 1.70 to 1.98 Å, and one V atom has moved 1.0 Å towards it.", "At a charge of −1, HSE06 leaves a force of 1.3 eV/Å, net of any in the perfect cell, on an atom, so that state might gain up to some tenths of an eV by relaxing. At a charge of −1 a carrier has a wide orbital, which in so small a cell gains up to 0.11 eV too much by exchange with itself, so it may be bound that much less. With self-interaction taken out, the study in r²SCAN traps a hole 0.47 eV from the valence-band top, at a charge of −1. Methods can differ by half an eV or more on such a carrier, even on one structure.", "At a charge of 0 at least one starting structure didn't settle, or rearranged the whole cell, and is left out.", "The remaining notes are on the crystal's structure and ground state.", "In our tests on compounds of Rh, Ir, Pd, Pt or Au with oxygen or a halogen, so narrow a gap in r²SCAN was typically 45 to 65% narrower than HSE06's, which may itself be too wide."]}, "run_times": {"this_property": ["Our DFT code, r²SCAN single point (26 atoms, 30 k-points): 15 s on 4 vCPUs (Intel Xeon).", "Our DFT code, HSE06 single point with band energies (26 atoms, 45 k-points, bands at 3 k-points): 7.9 min on 16 vCPUs (Intel Xeon).", "Our DFT code, r²SCAN single point with band energies (26 atoms, 60 k-points, bands at 4 k-points): 13 s on 16 vCPUs (Intel Xeon).", "Our DFT code, r²SCAN DFPT Γ-point phonons, permittivity and Born charges with their ground state (26 atoms, 60 k-points, further k-points of its own for the field's response): 5.2 min on 16 vCPUs (Intel Xeon).", "pydefect, finite-size charge corrections, 14 runs: 2 to 3 s each on 4 vCPUs (AMD EPYC), summing to 37 s.", "Its runs, timed or not, include those on the perfect crystal, and the semilocal search for the defect's structures."]}}